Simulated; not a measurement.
{"formula": "Sb2TeSe2", "space_group": "R-3m", "property": "surface energy and band edges", "of": {"face": "(0 0 0 1)", "termination": "Se, with Sb at 1.50 Å beneath it as cut"}, "method": {"name": "r²SCAN+rVV10 on a slab, with HSE06 for the band edges that are marked so", "program": "dft", "known_error": "In our tests on ten faces, ionisation energies were on average 0.4 eV off in HSE06 and 0.8 in r²SCAN, and up to 1.1 and 1.7 too low (MgO), and seven faces' affinities 0.3 and 0.4 eV off on average, and up to 0.9 and 1.2; the surface energy is untested."}, "notes": ["Layers, chains or molecules can stay where the learned potential left them, with forces under the limit, so the outer atoms' moves are unsure.", "The cut breaks no bond between nearest neighbours.", "The slab is bare and stoichiometric. A learned potential (PET-OMat) chose its cut and starting positions, from which r²SCAN+rVV10 relaxed it, with its middle held. A reconstruction may have been missed.", "The remaining notes are on the crystal's structure and ground state.", "The ground state's two gaps alone don't show whether spin–orbit coupling has inverted the bands.", "Without spin–orbit coupling, a narrow gap in r²SCAN+rVV10 of a compound of Sb, Te, Hg or Tl can be too wide as well as too narrow.", "With spin–orbit coupling a gap in r²SCAN+rVV10 is usually too narrow, unless the bands are inverted, so it needn't be nearer the real one than the gap without."], "caution": "Some of these results are doubtful; see the notes after them.", "structure": {"cell": {"a": 4.117, "c": 29.586}, "sites": [["Sb", "6c", 0, 0, 0.403], ["Te", "3a", 0, 0, 0], ["Se", "6c", 0, 0, 0.2131]], "relaxed_in": "r²SCAN+rVV10", "starting_structure": "a calculated one from the Materials Project", "slab": {"atoms": 15, "thickness_A": 29.6, "surface_cell": {"a": 4.12, "b": 4.12, "gamma": 120.0}}}, "values": {"surface_energy_J_per_m2": 0.16, "cleavage_energy_meV_per_A2": 20.2, "ionisation_energy_eV": 5.29, "electron_affinity_eV": 4.78, "ionisation_energy_hse06_eV": 5.4, "electron_affinity_hse06_eV": 4.68, "gap_at_face_eV": 0.51, "tensile_surface_stress_averaged_over_directions_N_per_m": 0.3, "outer_atoms_move_out_from_slab_middle_A": {"Se": -0.01}}, "ground_state": {"method": "r²SCAN+rVV10", "program": "dft", "energy_above_hull_meV_per_atom": 47, "magnetic_order": "none"}, "notes_on_the_results": {"notes": ["The values leave out spin–orbit coupling, which takes the crystal's gap from 0.51 to 0.35 eV, and can move both band edges. If it inverts the bands, the real face may have states that cross the gap.", "The remaining notes are on the crystal's structure and ground state.", "Another structure of this formula, one from the Materials Project in space group R3m, lies 38 meV per atom below the crystal."]}, "run_times": {"this_property": ["The learned potential PET-OMat, first guess at the structure, which DFT may not use (5 atoms): 12 s on 4 vCPUs (Intel Xeon).", "The learned potential PET-OMat, screening and relaxations of candidate slabs, 3 runs (at most 128 atoms): from 37 s (1 face) to 2.4 min (14 faces) on 16 vCPUs (AMD EPYC), summing to 3.9 min.", "r²SCAN+rVV10 relaxation in a fixed cell (10 atoms, 36 k-points, cell with vacuum, 5 steps): 80 s on 4 vCPUs (AMD EPYC).", "r²SCAN+rVV10 relaxation in a fixed cell, 5 runs (cell with vacuum): from 27 s (15 atoms, 36 k-points, 2 steps) to 9.1 min (40 atoms, 12 k-points, 6 steps) on 16 vCPUs (AMD EPYC), summing to 31 min.", "r²SCAN+rVV10 single point, 6 runs: from 13 s (5 atoms, 196 k-points) to 25 s (15 atoms, 49 k-points, cell with vacuum) on 4 vCPUs (AMD EPYC), summing to 1.8 min.", "r²SCAN+rVV10 single point, 6 runs (cell with vacuum): from 38 s (25 atoms, 8 k-points) to 93 s (40 atoms, 21 k-points) on 16 vCPUs (AMD EPYC), summing to 6.3 min.", "r²SCAN+rVV10 single point with band energies, 3 runs (cell with vacuum): from 20 s (15 atoms, 49 k-points, bands at 16 k-points) to 2.9 min (35 atoms, 21 k-points, bands at 26 k-points) on 16 vCPUs (AMD EPYC), summing to 5.7 min.", "r²SCAN+rVV10 single point with band energies, 2 runs (5 atoms, bands at 1 k-point): 10 s (144 k-points) and 11 s (121 k-points) on 4 vCPUs (AMD EPYC).", "HSE06 single point with band energies (5 atoms, 121 k-points, bands at 7 k-points): 2.3 min on 16 vCPUs (AMD EPYC).", "HSE06 single point, 3 runs (cell with vacuum): from 28 s (10 atoms, 16 k-points) to 2.0 h (30 atoms, 8 k-points) on 16 vCPUs (AMD EPYC), summing to 2.3 h.", "Together these used 50 vCPU-hours.", "These runs were for 3 cuts of its faces together."]}}